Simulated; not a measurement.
{"formula": "Cu3B2P2O9(HPO4)(OH)2", "space_group": "Cc", "property": "Bader charges", "method": {"name": "r²SCAN+U (U = 3 eV on Cu), with Bader's analysis of the density", "program": "our DFT code", "known_error": "In our tests on over 100 crystals, our DFT code's and VASP's mean charges of an element differed by 0.01 e in the median, and by about 0.3 e at most, in perchlorates, where our DFT code's match a calculation with all the electrons."}, "notes": ["Sites are numbered by element in the order of the structure's list, and are given only where an element's atoms differ by 0.05 e or more.", "A Bader charge is not an oxidation state: in a salt it's usually smaller, and in an alloy it also counts how the atoms share the space.", "Our own script averages the atoms' charges, and gives any maximum of the density on a bond between two like atoms of a non-metal or metalloid to those atoms.", "The remaining notes are on the crystal's structure and ground state.", "In our tests on ten oxides and oxychlorides of divalent Cu, the gap in r²SCAN with a U missed measured ones by 0.4 eV on average, and was from 1.0 too narrow to 0.4 too wide.", "r²SCAN+U can choose the wrong magnetic order, or give one to a crystal that really has none."], "caution": "The crystal's structure or ground state is in some doubt; see the notes after the results.", "values": {"mean_charges_e": {"Cu": 1.36, "H": 0.65, "B": 2.46, "P": 3.9, "O": -1.51}, "charges_of_unlike_sites_e": {"O1": -1.48, "O2": -1.61, "O3": -1.53, "O4": -1.38, "O5": -1.47, "O6": -1.48, "O7": -1.61, "O8": -1.6, "O9": -1.49, "O10": -1.47, "O11": -1.41, "O12": -1.44, "O13": -1.62, "O14": -1.49, "O15": -1.56}, "mean_basin_volumes_Å3": {"Cu": 9.6, "H": 1.6, "B": 1.1, "P": 2.7, "O": 13.7}}, "structure": {"cell": {"a": 6.212, "b": 13.574, "c": 11.961, "beta": 97.77}, "sites": [["Cu", "4a", 0, 0.0393, 0], ["Cu", "4a", 0.1622, 0.4333, 0.7982], ["Cu", "4a", 0.3296, 0.0755, 0.6814], ["H", "4a", 0.068, 0.2906, 0.4072], ["H", "4a", 0.2308, 0.2552, 0.6344], ["H", "4a", 0.2699, 0.2843, 0.9142], ["B", "4a", 0.0356, 0.2333, 0.1028], ["B", "4a", 0.4621, 0.2569, 0.3847], ["P", "4a", 0.0163, 0.4111, 0.5201], ["P", "4a", 0.159, 0.1115, 0.2956], ["P", "4a", 0.3401, 0.3743, 0.189], ["O", "4a", 0.0106, 0.0713, 0.6316], ["O", "4a", 0.0649, 0.1447, 0.1763], ["O", "4a", 0.0946, 0.3593, 0.6301], ["O", "4a", 0.1347, 0.3139, 0.8801], ["O", "4a", 0.154, 0.4409, 0.2172], ["O", "4a", 0.192, 0.4744, 0.4761], ["O", "4a", 0.2355, 0.2918, 0.1123], ["O", "4a", 0.2499, 0.2031, 0.3653], ["O", "4a", 0.313, 0.0259, 0.0257], ["O", "4a", 0.3403, 0.0372, 0.286], ["O", "4a", 0.3555, 0.2088, 0.6343], ["O", "4a", 0.4446, 0.1701, 0.9247], ["O", "4a", 0.4683, 0.3335, 0.2979], ["O", "4a", 0.4797, 0.4341, 0.8533], ["O", "4a", 0.4863, 0.309, 0.4907]], "relaxed_in": "r²SCAN+U (U = 3 eV on Cu)", "starting_structure": "a calculated one from the Materials Cloud three-dimensional crystals database, as copied in the data set Massive Atomic Diversity"}, "ground_state": {"method": "r²SCAN+U", "program": "our DFT code", "energy_above_hull_meV_per_atom": 5, "magnetic_order": "ferrimagnetic", "kind_of_order_is_decided_in_this_method": false}, "notes_on_the_results": {"notes": ["The remaining notes are on the crystal's structure and ground state.", "The magnetic order is undecided, since the lowest states are too close to rank with confidence."]}, "run_times": {"this_property": ["Our DFT code, r²SCAN+U single point with Bader charges (52 atoms, 80 k-points, spin-polarised): 4.1 min on 16 vCPUs (AMD EPYC)."]}}